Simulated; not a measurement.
{"title": "A matched pair for the selective deposition of Ru: RuO₄, with aniline as the inhibitor, on TiN(100) and on Si₃N₄", "precursor": "RuO₄ [ruthenium tetroxide]", "inhibitor": "aniline", "co-reactant": "H₂ [hydrogen]", "series": ["Selective deposition: each precursor, after aniline, on two surfaces. The first is bare TiN(100), and the second is amorphous Si₃N₄ with 4.3 NH₂ and 4.3 NH per nm²", "Selective deposition: RuO₄ [ruthenium tetroxide], after each inhibitor, on two surfaces. The first is bare TiN(100), and the second is amorphous Si₃N₄ with 4.3 NH₂ and 4.3 NH per nm²"], "method": "Plane-wave PAW DFT, on periodic slabs. Learned potentials quenched any glass and proposed the poses and paths, and r²SCAN+rVV10 refined the lowest, so it gives the structures, bond lengths and charges. The other functionals' energies are single points on those structures, with hybrids only where the slab has a gap. A lower pose or path may exist, and only a few sorts of first reaction were searched. On a layer those were up to three sorts at what is left of the surface, and one attack on the inhibitor.", "known_errors": "Such calculations failed our test of whether they predict a measured selectivity. A kinetic rule, which we fixed beforehand, turned their energies into a call of growth on one surface, on the other, or with no selectivity. It was right for 22 of 50 published cases (44%), where always saying “no selectivity” is right for 25. Of the 25 selective cases it got 6 and had 3 backwards, and it called 9 of the other 25 selective. Where all the functionals agreed it was right for 19 of 38. On 24 further cases it got 11, as does that same guess. This tests the slabs, the energies and that rule together, and says nothing of any one energy's accuracy. The simpler comparisons of rates that are given here weren't tested themselves, and neither they nor the methods' agreement should be read as a forecast of whether or where a film grows. Each surface is one small, ideal patch, which is taken to stay as it is. A rate is that of the most reactive site that was found, however scarce, so a face with few such sites can seem as reactive as one with many. Steps, grain boundaries, dirt, later reactions, the precursor's decomposition in the gas and the growth of nuclei are left out, so a ratio of first steps' rates isn't a film's selectivity. This method's transition states missed our check against measurements: r²SCAN+rVV10 put 18 of 19, mostly of small molecules on silicon and metals, lower against the gas than experiments do, and was off by 0.38 eV on average (76% of their mean size, or 3.7 decades in a rate at 250 °C), and rev-vdW-DF2 by 0.30 eV (59%). A second check judged r²SCAN+rVV10's mean errors by pass marks that we fixed beforehand. Its measurements are mostly of small molecules, and its desorptions mostly of weakly bound ones, near 200 K. The 55 free-energy barriers to desorption from metals were 22% off, mostly too high, which passes, but is no better than guessing one value for all (rev-vdW-DF2 was 30% off, mostly too low, and misses). Without Au and Ag r²SCAN+rVV10's error is 32%, which would miss. The 31 on bare oxides and graphite were 18% off, which passes (rev-vdW-DF2 was 29% off, and misses). The 20 prefactors of desorption were 1.5 decades off, mostly too high, which only just passes, but is no better than guessing one value for all. The 16 free-energy barriers to a first reaction on metals were 26% off, mostly too low, which misses (rev-vdW-DF2 was 26% off, mostly too low, and misses). The 14 free-energy barriers to a layer's decomposition on metals were 51% off, mostly too high, which misses, and is no better than guessing one value for all (rev-vdW-DF2 was 50% off, and misses). The worst was four times too high, in a perfect layer that left its fragments no free site, and 3 more layers gave no value. The 10 chances that a precursor reacts at a collision were 4.2 decades off, too high in 8, which misses, and is no better than guessing one value for all (rev-vdW-DF2 was 4.0 decades off, too high in 8, and misses). About half of those references are our estimates from the dose that saturates a face, whereas the calculation is for its best site. The 12 chances that H₂ or CH₄ reacts at a collision with a metal were 1.6 decades off, too high in 12, which passes (rev-vdW-DF2 was 1.0 decades off, too high in 10, and passes). The 43 full layers' densities were 27% off, which misses. On metals the outcome was right for 42 of 43 molecules that react on heating, and 18 of 27 that leave whole, which misses. Another 5 of its slowest cases hadn't ended. No rate was checked for a precursor of Mo, Ru or Hf, on a native oxide, or for any precursor on a layer. The Si₃N₄ slab isn't in its lowest form. The values here count from the slab as it was prepared, unless they say otherwise.", "definitions": "Energies are electronic ones, in eV, with no zero-point term. A binding energy, a top and a reaction energy count from the surface and the molecule apart, and are negative where they lie lower. A reaction's top is its highest saddle, or what stands in for one, and its products may lie higher still. Its barrier is that top above the whole molecule's bound state, as it's given. No barrier was searched between that state and the gas or a path's start, so the desorption barrier is taken as the binding's size. A reaction's values are those of the site where its path was followed, and its product may lie lower at another. A table of the fastest reaction's rates takes each method's own fastest at each temperature. But on a layer each reaction's way in from the gas was followed too, and gives the top where it's the harder step. A layer's loss counts from the intact layer, with any co-reactant apart. It's that of one of the better-held molecules, so a weaker one may go sooner, and the last ones later. A method that has no value for it is given r²SCAN+rVV10's in the fates. Those and the uptakes are a freshly dosed layer's, before any co-reactant. A star marks what is bound to the surface, and ·H a molecule or ligand that has taken up a hydrogen.", "rates": {"about": "Rates are by transition-state theory, from each named method's energies on r²SCAN+rVV10's structures, with a value for each temperature. The spread is the range of the methods' logarithms. rev-vdW-DF2 and optB88-vdW are close kin, so their agreement shows little. Gases are ideal, with their translation, rigid rotation, symmetry number and spin. Calculated vibrations are r²SCAN+rVV10's harmonic ones, of the whole molecule and of the surface's light atoms that it engages. A small imaginary one counts as real, and any under 50 cm⁻¹ is raised to that. Estimated vibrations come from a rule of ours, which turns a gas's rigid motions into soft vibrations and is fitted to calculated ones, so their prefactors are only typical ones. On 919 calculated states, most of them outside that fit, it misses the free energy's thermal part by 12% on average (about 13-fold in a rate at 280 °C), and by far more with bulky ligands, so it's shifted to match a like calculated state where there is one. Every site is taken to cover 0.2 nm², to match the calculated one, to ignore its neighbours and to trap each molecule that strikes it while it's empty. Desorption follows from that by detailed balance. “At once” marks a constant over kT/h, about 10¹³ s⁻¹, where this theory fails and no spread is given. A reaction's rate is how fast an unreacted site is converted for good, if that were its only reaction. A product can fall back until its by-product leaves, or until a further step uses it up, which is assumed to take a second. Only the time that a site spends unreacted is counted, so a rate can exceed that step's. A layer's group that leaves as a molecule counts as lost only once it's in the gas. An H atom that splits off an arriving molecule on a metal is assumed not to return. The rate includes the wait for a molecule, so it can't exceed the collisions, and methods that all reach that limit may still differ on the barrier. Tunnelling, other conformers and a weakly bound molecule's free gliding are left out, so the spread isn't the whole error. These are single steps on an ideal face, and not rates of growth.", "celsius": [150, 250, 350], "pressures_Pa": {"precursor": 10, "inhibitor": 100, "co-reactant": 100}}, "surfaces": {"TiN(100)": {"is": "bare TiN(100)", "work_function_eV": {"r²SCAN+rVV10": 2.79}}, "Si₃N₄": {"is": "amorphous Si₃N₄ with 4.3 NH₂ and 4.3 NH per nm²", "note": "This is one patch of 1.2 nm² of one glass, whose sites differ from each other and from other patches'. Its top has tetrahedra that share an edge, which may be unusually reactive.", "slab's_band_edges_from_the_vacuum_eV": {"r²SCAN+rVV10": {"highest_filled": -4.53, "lowest_empty": -0.76}, "HSE06-D3(BJ)": {"highest_filled": -5.15, "lowest_empty": -0.75}}}}, "precursor_on_the_clean_surfaces": {"TiN(100)": {"cell": "1.16 nm², 104 atoms before the gas, 3×3 k-points and 540 eV", "doubts": ["Some of these results are doubtful; see the notes after them."], "whole_molecule": {"held_by": "4 bonds between its O and the face's Ti and 1 bond between its Ru and the face's N", "shortest_distances_Å": {"its O to the face's Ti": 1.73, "its Ru to the face's N": 1.98}, "its_most_stretched_bond": "Ru–O, by 22%", "bader_charge_of_the_bound_molecule_e": -2.63, "binding_energy_eV": {"r²SCAN+rVV10": -8.75, "rev-vdW-DF2": -7.29, "optB88-vdW": -7.72, "spread": "1.46 eV (17%)"}, "vibrations": "calculated", "desorption": {"log10_rate_constant_per_second": {"r²SCAN+rVV10": [-85.8, -66.1, -52.7], "rev-vdW-DF2": [-68.4, -51.9, -40.8], "optB88-vdW": [-73.5, -56.1, -44.3], "spread": [17.4, 14.2, 11.9]}}}, "fastest_reaction_by_r²SCAN+rVV10_at_250_C": {"equation": "RuO₄ → RuO₂* + O* + O*, in which further bonds part too", "doubts": ["Some of these results are doubtful; see the notes after them."], "sort": "scission of its Ru–O bond", "lengths_at_its_top_Å": {"Ru–O, parting": 2.93}, "bader_charge_of_the_gas's_atoms_at_its_end_e": -3.13, "reaction_energy_eV": {"r²SCAN+rVV10": -7.85, "rev-vdW-DF2": -6.43, "optB88-vdW": -6.95, "spread": "1.42 eV (18%)"}, "vibrations": "calculated", "notes_on_the_results": {"doubts": ["By r²SCAN+rVV10 at 250 °C its product mostly falls back, so its rate rests on the assumed further step, and would be higher if that is quicker.", "One of its bonds parts where no saddle was located, so its saddle is that of another stage.", "Bonds other than its own changed too, and the energies include that."]}}, "notes_on_the_results": {"doubts": ["The bound molecule has a bond far longer than in the gas (Ru–O, by 22%), so it's only loosely called whole."]}}, "Si₃N₄": {"cell": "1.16 nm², 105 atoms before the gas, 1×1 k-points and 540 eV", "doubts": ["Some of these results are doubtful; see the notes after them."], "whole_molecule": {"held_by": "2 bonds between its O and the face's Si and 2 bonds between its Ru and the face's N", "shortest_distances_Å": {"its O to the face's Si": 1.71, "its Ru to the face's N": 2.25}, "its_most_stretched_bond": "Ru–O, by 12%", "bader_charge_of_the_bound_molecule_e": -1.37, "binding_energy_eV": {"r²SCAN+rVV10": -1.02, "rev-vdW-DF2": -0.7, "optB88-vdW": -0.89, "HSE06-D3(BJ)": -0.78, "spread": "0.32 eV (31%)"}, "vibrations": "calculated", "desorption": {"log10_rate_constant_per_second": {"r²SCAN+rVV10": [6.9, 9.0, 10.4], "rev-vdW-DF2": [10.8, 12.2, 13.1], "optB88-vdW": [8.5, 10.3, 11.5], "HSE06-D3(BJ)": [9.8, 11.4, 12.4], "spread": [3.2, 2.7]}}}, "fastest_reaction_by_r²SCAN+rVV10_at_250_C": {"equation": "RuO₄ → RuO₄*, with new covalent bonds", "doubts": ["Some of these results are doubtful; see the notes after them."], "sort": "a reaction in which the face's Si–N bond parts", "lengths_at_its_top_Å": {"Si–N, parting": 2.58, "O–N, forming": 2.94, "O–Si, forming": 3.66}, "bader_charge_of_the_gas's_atoms_at_its_end_e": -1.26, "reaction_energy_eV": {"r²SCAN+rVV10": -1.44, "rev-vdW-DF2": -0.91, "optB88-vdW": -1.12, "HSE06-D3(BJ)": -1.99, "spread": "1.08 eV (75%)"}, "vibrations": "calculated and estimated", "notes_on_the_results": {"doubts": ["Its top has no imaginary vibration among the atoms that were moved, so it's very flat, or needs more of the face to move.", "Its reaction energy is that of a lower form of the product, to which no way was calculated."]}}, "other_reactions": [{"equation": "N–H* + RuO₄ → N–RuO₃(OH)*", "doubts": ["Some of these results are doubtful; see the notes after them."], "r²SCAN+rVV10": {"reaction_energy_eV": -0.33}, "notes_on_the_results": {"doubts": ["At 250 °C its product mostly falls back.", "The total spin changes on its way, and that crossing wasn't calculated.", "A path with a saddle 0.94 eV lower was passed over, for its poorer product or its other stages."]}}], "notes_on_the_results": {"doubts": ["In r²SCAN+rVV10 both the bound molecule and the face have gained spin, so an electron has probably moved between them, and the binding includes that.", "D3's coefficients for Ru switch near these structures, by a step of about 0.11 eV for each such atom, so HSE06-D3(BJ)'s values are less sure.", "The program warned of the electronic state or energy of the bound molecule (changed order)."]}}}, "inhibitor_on_the_clean_surfaces": {"TiN(100)": {"cell": "1.16 nm², 104 atoms before the gas, 3×3 k-points and 510 eV", "whole_molecule": {"held_by": "1 bond between its N and the face's Ti", "shortest_distances_Å": {"its N to the face's Ti": 2.37}, "bader_charge_of_the_bound_molecule_e": -0.05, "binding_energy_eV": {"r²SCAN+rVV10": -1.35, "rev-vdW-DF2": -1.16, "optB88-vdW": -1.31, "spread": "0.19 eV (14%)"}, "vibrations": "calculated", "desorption": {"log10_prefactor_per_second_at_250_C": 17.6, "log10_rate_constant_per_second": {"r²SCAN+rVV10": [2.8, 5.7, 7.6], "rev-vdW-DF2": [5.0, 7.5, 9.1], "optB88-vdW": [3.2, 6.0, 7.9], "spread": [2.2, 1.8, 1.5]}}}, "fastest_reaction_by_r²SCAN+rVV10_at_250_C": {"equation": "aniline → NHPh* + H*, by N–H scission, with the H going to the face's N", "doubts": ["Some of these results are doubtful; see the notes after them."], "sort": "scission of its N–H bond at the face's N", "lengths_at_its_top_Å": {"N–H, parting": 1.37, "H–N, forming": 1.25}, "bader_charge_of_the_gas's_atoms_at_its_end_e": -0.31, "vibrations": "calculated and estimated", "log10_prefactor_per_second_at_250_C": 12.7, "notes_on_the_results": {"doubts": ["By r²SCAN+rVV10 at 250 °C its H could return within a second, so its rate holds only if that H is carried off."]}}, "other_reactions": [{"equation": "aniline → C₆H₆N* + H*, by C–H scission, on the face's metal atoms", "doubts": ["Some of these results are doubtful; see the notes after them."], "notes_on_the_results": {"doubts": ["Its reaction energy is that of a lower form of the product, to which no way was calculated."]}}, {"equation": "aniline → C₆H₆N* + H*, by C–H scission, with the H going to the face's N", "notes_on_the_results": {"doubts": ["At 250 °C its product mostly falls back."]}}]}, "Si₃N₄": {"cell": "1.16 nm², 105 atoms before the gas, 1×1 k-points and 510 eV", "whole_molecule": {"held_by": "1 hydrogen bond between its H and the face's N", "shortest_distances_Å": {"its H to the face's N": 2.11}, "bader_charge_of_the_bound_molecule_e": -0.02, "binding_energy_eV": {"r²SCAN+rVV10": -0.89, "rev-vdW-DF2": -0.82, "optB88-vdW": -0.97, "HSE06-D3(BJ)": -0.98, "ωB97M-V": -0.91, "spread": "0.16 eV (18%)"}, "vibrations": "calculated", "desorption": {"log10_prefactor_per_second_at_250_C": 17.1, "log10_rate_constant_per_second": {"r²SCAN+rVV10": [7.8, 9.6, 10.8], "rev-vdW-DF2": [8.7, 10.3, 11.4], "optB88-vdW": [6.8, 8.8, 10.1], "HSE06-D3(BJ)": [6.8, 8.8, 10.1], "ωB97M-V": [7.6, 9.4, 10.7], "spread": [1.9, 1.5, 1.3]}}}, "fastest_reaction_by_r²SCAN+rVV10_at_250_C": {"equation": "aniline → NHPh* + H*, by N–H scission, opening one of the face's Si–N bonds", "sort": "scission of its N–H bond", "lengths_at_its_top_Å": {"N–H, parting": 1.36, "N–Si, parting": 1.89, "H–N, forming": 1.26, "N–Si, forming": 2.05}, "bader_charge_of_the_gas's_atoms_at_its_end_e": -0.46, "vibrations": "calculated", "log10_prefactor_per_second_at_250_C": 11.9}, "other_reactions": [{"equation": "NH₂* + aniline → NHPh* + NH₃", "r²SCAN+rVV10": {"reaction_energy_with_the_by_product_in_the_gas_eV": -0.27}}]}}, "inhibitor_layers": {"TiN(100)": {"form": "a layer of C₆H₆N from aniline, held by N–Ti bonds (aniline → C₆H₆N* + ½ H₂)", "doubts": ["Some of these results are doubtful; see the notes after them."], "molecules_in_the_cell": 8, "height_Å": 6.5, "bonds_to_the_face": {"N–Ti": {"for_each_molecule": 1.0, "mean_Å": 1.97}}, "share_of_the_face_hidden_from_above": 0.92, "widest_opening_from_above_Å": 0.9, "widest_opening_with_one_missing_Å": 2.0, "energy_of_adding_the_first_eV": {"r²SCAN+rVV10": -1.27, "rev-vdW-DF2": -0.99, "optB88-vdW": -1.19, "spread": "0.28 eV (22%)"}, "loss_by_H₂": {"equation": "C₆H₆N* + H₂ → aniline + H*", "note": "In r²SCAN+rVV10 its top is crossed far faster than this, and the rate is set by the escape of what leaves.", "reaction_energy_with_the_by_product_adsorbed_eV": {"r²SCAN+rVV10": -0.02, "rev-vdW-DF2": 0.06, "optB88-vdW": 0.09, "spread": "0.11 eV"}, "reaction_energy_with_the_by_product_in_the_gas_eV": {"r²SCAN+rVV10": 1.66, "rev-vdW-DF2": 1.6, "optB88-vdW": 1.86, "spread": "0.26 eV (16%)"}, "vibrations": "calculated", "log10_rate_per_molecule_per_second": {"r²SCAN+rVV10": [-11.3, -7.4, -4.8], "rev-vdW-DF2": [-10.7, -6.9], "optB88-vdW": [-13.8, -9.4, -6.5]}}, "notes_on_the_results": {"doubts": ["The program warned of the cell with 4 molecules (density in vacuum).", "The program warned of the cell with 5 molecules (density in vacuum).", "The program warned of the cell with 6 molecules (density in vacuum).", "The program warned of the cell with 7 molecules (density in vacuum).", "The program warned of the cell with 8 molecules (density in vacuum).", "The program warned of the cell with 9 molecules (density in vacuum).", "The program warned of the layer with a hole (density in vacuum)."]}}, "Si₃N₄": {"no_layer": "No layer was built, since by r²SCAN+rVV10 the whole molecule leaves within a second even at 100 °C, and no reaction that was found would leave a lasting product within an hour at 1 kPa and up to 400 °C."}}, "precursor_on_a_layer_with_one_molecule_missing": {"TiN(100)": {"cell": "1.78 nm², with 251 atoms in the slab and its layer, 2×2 k-points and a cutoff of 540 eV", "not_searched": ["No further reaction was searched, since in the learned potential the precursor reacts freely with the face itself.", "The products of scission of its Ru–O bond didn't keep their bonds as DFT relaxed them."], "whole_molecule": "No adsorbed state in which it stays whole is given.", "fastest_reaction_by_r²SCAN+rVV10_at_250_C": {"equation": "RuO₄ → its products* (Ru–O parted)", "doubts": ["Some of these results are doubtful; see the notes after them."], "sort": "the reaction of a pose as DFT relaxed it", "reaction_energy_eV": {"r²SCAN+rVV10": -6.69, "rev-vdW-DF2": -5.47, "optB88-vdW": -5.9, "spread": "1.22 eV (18%)"}, "vibrations": "estimated", "notes_on_the_results": {"doubts": ["No barrier was found on the path to its product, so its rate is an upper limit.", "That nothing hinders its way from the gas is the learned potential's finding alone."]}}, "notes_on_the_results": {"doubts": ["No sound bound state of the whole precursor was found, but a pose reacted as DFT relaxed it."]}}}, "run_times": {"about": "Measured hours of all the calculations that this pair draws on, most of which other records share. A card is a GPU.", "programs": ["dft", "dft", "PET-MAD-S 1.6.0", "simple-dftd3 1.7"], "r²SCAN+rVV10": {"core_hours": 1050.94}, "rev-vdW-DF2": {"core_hours": 161.44}, "optB88-vdW": {"core_hours": 131.31}, "HSE06-D3(BJ)": {"core_hours": 0.14, "card_hours": 0.13}, "ωB97M-V": {"core_hours": 0.26, "card_hours": 0.1}, "searches, and other runs": {"core_hours": 568.5, "card_hours": 0.16}}}